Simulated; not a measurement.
{"formula": "AlH3", "space_group": "Fd-3m", "property": "lattice thermal conductivity", "of": {"temperature_K": 300}, "method": {"name": "the phonons' Boltzmann equation with three-phonon, four-phonon and isotope scattering, and wave-like tunnelling between branches, on forces from r²SCAN", "program": "The DFT code, phono3py 4.13 and FourPhonon 1.3, with our own scripts for the force constants", "known_error": "In our test of r²SCAN near 300 K on 44 crystals that are bonded in three dimensions, it lay typically 13% above single crystals' measured values and 50% above polycrystals', and one in ten was off by a factor of 2. None of those was a metal or a magnet, or held hydrogen."}, "notes": ["The conductivity is a mean over directions, for the perfect lattice as it is at 0 K, whether or not that survives to this temperature.", "The force constants were fitted to the forces in 40 randomly displaced supercells, with Born charges found by perturbation theory with r²SCAN.", "The strongest bonds set the cubic forces' share, which says little of a loosely held atom.", "The carriers' medians are weighted by the heat that each mode carries, and that of the free path needn't be the product of the other two. These medians follow whichever modes still carry the heat, so more scattering can raise them.", "Branches are counted from the lowest at each wavevector.", "The phonons' mesh has 343 wavevectors, and a listed mode's share of the heat is that of all its equivalent wavevectors together. The modes nearest Γ also stand for the longer waves that the mesh misses, so their shares, and those of the lowest frequencies, depend on the mesh.", "Tunnelling between branches is in the conductivity, and is left out of the shares of the heat and of the medians.", "The grains' walls are taken to scatter every phonon.", "Hydrogen's zero-point motion is large, and its effect on the force constants is left out. In our test, r²SCAN gave LiH 1.5 times its measured conductivity, and NaH 3 times a pressed pellet's.", "Wavevectors q are in the reciprocal axes of the conventional cell.", "The remaining notes are on the crystal's structure and ground state.", "A real form can lie above another if it is made at high pressure or temperature. DFT can also misrank two forms, as r²SCAN puts rutile above anatase, and hcp Co above bcc.", "The gap in r²SCAN is typically 20 to 30% too narrow, by our tests."], "structure": {"origin_choice": 2, "cell": {"a": 9.003}, "sites": [["Al", "16c", 0, 0, 0], ["H", "48f", 0.3191, 0.125, 0.125]], "relaxed_in": "r²SCAN", "starting_structure": "a calculated one from the Materials Project"}, "values": {"conductivity_W_per_m_K": 36, "isotopically_pure_conductivity_W_per_m_K": 36, "conductivity_in_100_nm_grains_W_per_m_K": 17, "frequency_below_which_heat_is_carried_in_100_nm_grains_cm-1": {"50%": 132, "90%": 247}, "percent_of_heat_by_the_lowest_three_branches_in_100_nm_grains": 73, "lattice_thermal_diffusivity_mm2_per_s": 26, "isochoric_heat_capacity_MJ_per_m3_K": 1.4, "heat_carriers": {"median_free_path_nm": 120, "median_speed_km_per_s": 4.9, "median_lifetime_ps": 25, "percent_of_heat_capacity_that_carries_half_the_heat": 3.3}, "frequency_below_which_heat_is_carried_cm-1": {"50%": 119, "90%": 207}, "percent_of_heat_by_frequency_cm-1": {"0 to 100": 36, "100 to 125": 27, "125 to 150": 6, "150 to 175": 17, "175 to 200": 4, "200 to 225": 3, "225 to 250": 3, "over 250": 5}, "percent_of_heat_by_branch": {"1": 17, "2": 30, "3": 38, "4": 3, "5": 4, "6": 3, "7 to 48": 5}, "modes_that_carry_the_most_heat": [{"branch": 3, "at": "q = (1/7, 1/7, 1/7)", "equivalent_wavevectors": 8, "frequency_cm-1": 82, "speed_km_per_s": 8.6, "lifetime_ps": 53, "percent_of_heat": 10.3}, {"branch": 3, "at": "q = (2/7, 0, 0)", "equivalent_wavevectors": 6, "frequency_cm-1": 87, "speed_km_per_s": 8.0, "lifetime_ps": 40, "percent_of_heat": 4.6}, {"branch": 2, "at": "q = (4/7, 2/7, 2/7)", "equivalent_wavevectors": 24, "frequency_cm-1": 120, "speed_km_per_s": 5.2, "lifetime_ps": 28, "percent_of_heat": 3.7}, {"branch": 2, "at": "q = (3/7, 1/7, 1/7)", "equivalent_wavevectors": 24, "frequency_cm-1": 95, "speed_km_per_s": 5.2, "lifetime_ps": 24, "percent_of_heat": 3.6}, {"branch": 3, "at": "q = (2/7, 2/7, 0)", "equivalent_wavevectors": 12, "frequency_cm-1": 118, "speed_km_per_s": 5.6, "lifetime_ps": 37, "percent_of_heat": 3.5}, {"branch": 2, "at": "q = (3/7, 3/7, 1/7)", "equivalent_wavevectors": 24, "frequency_cm-1": 113, "speed_km_per_s": 5.1, "lifetime_ps": 27, "percent_of_heat": 3.5}, {"branch": 3, "at": "q = (3/7, 1/7, 1/7)", "equivalent_wavevectors": 24, "frequency_cm-1": 135, "speed_km_per_s": 4.8, "lifetime_ps": 27, "percent_of_heat": 3.3}, {"branch": 2, "at": "q = (4/7, 4/7, 2/7)", "equivalent_wavevectors": 24, "frequency_cm-1": 120, "speed_km_per_s": 4.7, "lifetime_ps": 29, "percent_of_heat": 3.1}], "heat_capacity_weighted_anharmonic_linewidth_percent_of_frequency": 0.92, "cubic_forces_at_classical_thermal_displacements_percent_of_harmonic": 19, "four_phonon_percent_of_heat_carrying_phonons_scattering": 5, "tunnelling_percent_of_conductivity": 1}, "ground_state": {"method": "r²SCAN", "program": "dft", "energy_above_hull_meV_per_atom": 10, "magnetic_order": "none"}, "notes_on_the_results": {"notes": ["The conductivity would be 6% higher without four-phonon scattering, and unchanged in the relaxation-time approximation.", "Our own correction for the longest sound waves, which phono3py's mesh samples poorly, gives 13% of the conductivity.", "By the fitted force constants, the lowest optical mode at Γ is 187 cm⁻¹, with 97% of its kinetic energy on Al; and the lowest mode of the waves that double the cell, at X, is 97 cm⁻¹, with 88% of its kinetic energy on Al and 12% on H. A mode can be low because its atoms are heavy, so these shares needn't show which atom is held most loosely.", "A separate calculation of its harmonic spectrum, by frozen waves, found no imaginary mode at its own wavevectors.", "The remaining notes are on the crystal's structure and ground state.", "The crystal lies 10 meV per atom above another structure of this formula, one from the Materials Project in space group R-3c."]}, "run_times": {"this_property": ["Drawing of randomly displaced supercells: 1 s on 4 vCPUs (AMD EPYC).", "r²SCAN single point, 44 runs: from 4 s (48 atoms, 12 k-points) to 16 s (80 atoms, 2×2×2 k-mesh) on 16 vCPUs, summing to 5.3 min.", "r²SCAN DFPT permittivity and Born charges with their ground state (16 atoms, 4×4×4 k-mesh, further k-points of its own for the field's response): 4 s on 16 vCPUs (Intel Xeon).", "phono3py and FourPhonon, phonon Boltzmann transport with three-phonon scattering and randomly sampled four-phonon processes, after a fit of force constants to given forces (16 atoms, 343 three-phonon q-points): 48 s on 16 vCPUs (AMD EPYC).", "Together these used 1.7 vCPU-hours."]}}